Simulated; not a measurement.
{"formula": "Na2LiCrF6", "space_group": "P2_1/c", "property": "magnetic ground state among collinear orders", "method": {"name": "r²SCAN+U (U = 1 eV on Cr)", "program": "dft", "known_error": "On oxides and halides with a U in our tests, it told rightly whether a magnet has a net moment or is an antiferromagnet in 158 of 184, missed measured ordered moments by 0.3 μB on average, and gave an order to 10 of 11 that really have none. Its competing phases and elements may have used any of our builds. Put on one zero, their energies agreed within 0.13 meV per atom in nine of ten, but about one magnetic run in fifty ended in another state."}, "notes": ["The moments are spins alone, and a site's is that within a sphere whose radius is about 0.4 of its atom's shortest bond.", "In our tests on five chlorides and bromides, the gap in r²SCAN with a U was up to 1.5 eV too narrow. We have tested no fluoride, whose gap may be several eV too narrow."], "caution": "Some of these results are doubtful; see the notes after them.", "structure": {"cell": {"a": 5.289, "b": 5.463, "c": 9.198, "beta": 124.75}, "sites": [["Na", "4e", 0.2336, 0.0563, 0.7488], ["Li", "2a", 0, 0, 0], ["Cr", "2d", 0.5, 0, 0.5], ["F", "4e", 0.161, 0.196, 0.4526], ["F", "4e", 0.2573, 0.7117, 0.4487], ["F", "4e", 0.3518, 0.03, 0.2567]], "relaxed_in": "r²SCAN+U (U = 1 eV on Cr)", "starting_structure": "a calculated one from the Alexandria database"}, "values": {"magnetic_order": "ferromagnetic", "kind_of_order_is_decided_in_this_method": false, "net_moment_μB_per_formula_unit": 3.0, "magnetisation_T": 0.32, "site_moments_μB": {"Cr": 2.4}, "list_of_orders": [{"order": "parallel spins", "energy_meV_per_magnetic_atom": 0}, {"order": "spins opposed in none of the Cr–Cr pairs at 5.29 Å, half at 5.35 Å and none at 5.46 Å", "energy_meV_per_magnetic_atom": 0.1}, {"order": "spins opposed in none of the Cr–Cr pairs at 5.29 Å, half at 5.35 Å and all at 5.46 Å", "energy_meV_per_magnetic_atom": 0.1}, {"order": "spins opposed in all of the Cr–Cr pairs at 5.29 Å, all at 5.35 Å and none at 5.46 Å", "energy_meV_per_magnetic_atom": 0.1}]}, "ground_state": {"method": "r²SCAN+U", "program": "dft", "energy_above_hull_meV_per_atom": 2}, "notes_on_the_results": {"notes": ["By their coarse meshes of k-points, the list's energies can be several meV off.", "The lowest orders that were compared lie within 1 meV per magnetic atom of each other, so in this method the crystal would order only below about 10 K, if at all, unless other pairs of spins couple more strongly.", "Learned potentials relaxed some other structures of this formula and put them higher, and DFT didn't calculate them, so one may still be lower.", "The magnetic order is undecided, since the lowest states are too close to rank with confidence. One of them has opposed spins and no net moment, and the values are for another.", "This is the lowest state found from nine collinear starts. The list's distances and energies, per Cr, are from rougher runs with fewer k-points, on the structure relaxed from parallel spins. An order that turns over less often, as with two layers up and two down, or unevenly, as with one spin in four, lies closer to parallel spins, at +0.1 meV per Cr with the full k-points, but isn't counted as the best other state. The gap depends on the order: in r²SCAN+U and on the same k-points, another state, with opposed spins and no net moment, has a gap that is 0.08 eV wider. In the rougher runs, an opposed order at +0.2 meV per Cr has a gap in r²SCAN+U that is 0.13 eV wider than parallel spins'. The list leaves out further states, from +0.1 up."]}}